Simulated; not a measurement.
{"formula": "LaAuIn4", "space_group": "Cmcm", "property": "Mössbauer parameters", "of": {"nucleus": "197Au"}, "method": {"name": "r²SCAN", "program": "dft", "known_error": "Those of linear gold(I) were 11 to 38% too small, and those of square-planar gold(III) up to 1.9 mm/s off, most of all where the measured one is near zero."}, "notes": ["Spin–orbit coupling is left out, which can move the gradients at and beside Au and In. In our tests it moved some heavy elements' by next to nothing, and Bi's in Bi₂Se₃ by over half.", "The line was fitted to shifts from −1.47 to +2.45 mm/s, so one outside that range may be further off."], "values": {"sites": {"Au": {"isomer_shift_mm_per_s": null, "quadrupole_splitting_mm_per_s": 0.26, "Vzz_1e21_V_per_m2": 2.35, "asymmetry": 0.43, "Vzz_axis": "along c"}}}, "structure": {"cell": {"a": 4.58, "b": 17.417, "c": 7.552}, "sites": [["La", "4c", 0, 0.3845, 0.25], ["Au", "4c", 0, 0.7264, 0.25], ["In", "4a", 0, 0, 0], ["In", "4c", 0, 0.5682, 0.25], ["In", "8f", 0, 0.18, 0.0474]], "relaxed_in": "r²SCAN", "starting_structure": "a calculated one from the Alexandria database"}, "ground_state": {"method": "r²SCAN", "program": "dft", "energy_above_hull_meV_per_atom": 18, "magnetic_order": "none"}, "notes_on_the_results": {"notes": ["The parameters are for atoms at rest. Velocities are for the γ ray of 77.3 keV. The splitting has the sign of eQVzz, for the ground level's tabulated quadrupole moment Q of +547 mb (Stone, IAEA, INDC(NDS)-0833, 2021).", "At Au the isomer shift comes out as +3.22 mm/s.", "At Au, a coarser mesh of k-points changes the quadrupole splitting by 0.05 mm/s.", "By Löwdin's projections in the DFT code, Au's d orbitals hold 9.59 electrons, and dxy + dx²−y² − (dxz + dyz)/2 − dz² is −0.02, with z along the axis of Vzz. These counts move charge from anions to cations, so they compare only between sites with like neighbours, and to about 0.03 electron. A positive imbalance makes Vzz more positive, but uneven p orbitals, which aren't counted, often outweigh it.", "The isomer shift is against a source in Pt, from the density at the nucleus by a straight line that is fitted to the measured shifts of 12 sites. It misses those by nearly a fifth of their range, so the shift isn't given as a value.", "The remaining notes are on the crystal's structure and ground state.", "The crystal's relaxation began in space group P2_1/m with 12 atoms in the primitive cell, and ended within 0.03 Å of the higher symmetry of space group Cmcm."]}, "run_times": {"this_property": ["r²SCAN single point with electric field gradients (12 atoms, 660 k-points): 27 s on 16 vCPUs (Intel Xeon).", "r²SCAN single point with electric field gradients on a coarser k-mesh as a check (12 atoms, 330 k-points): 91 s on 4 vCPUs (Intel Xeon).", "r²SCAN single point (12 atoms, 330 k-points): 24 s on 16 vCPUs (AMD EPYC).", "Together these used 20 vCPU-minutes."]}}